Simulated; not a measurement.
{"formula": "YAlGe", "space_group": "Cmcm", "property": "plasma frequency and Fermi velocity", "method": {"name": "r²SCAN", "program": "The DFT code and BoltzTraP2 26.3.1", "known_error": "In our tests on 28 metals, its plasma frequencies missed the measured ones by 13% in the median and were mostly too high, most of all in the magnets Fe and FeSn, at 1.7 and 2.6 times the measured."}, "notes": ["BoltzTraP2 interpolated the bands from 770 irreducible k-points. The sums over the Fermi surface are at 300 K, without spin–orbit coupling. The plasma frequency is Drude's, unscreened. All electrons are taken to have one mean free path λ, which isn't calculated. Correlations that make electrons heavier are left out."], "caution": "The crystal's structure or ground state is in some doubt; see the notes after the results.", "structure": {"cell": {"a": 4.037, "b": 10.475, "c": 5.753}, "sites": [["Y", "4c", 0, 0.3105, 0.25], ["Al", "4a", 0, 0, 0], ["Ge", "4c", 0, 0.6055, 0.25]], "relaxed_in": "r²SCAN", "starting_structure": "a measured one from the Crystallography Open Database"}, "values": {"plasma_frequency_eV": 4.17, "rms_fermi_velocity_1e5_m_per_s": 7.05, "resistivity_times_mean_free_path_1e-16_ohm_m2": 21.1, "lowest_plasma_frequency_eV": 3.38, "highest_plasma_frequency_eV": 4.76, "resistivity_times_mean_free_path_along_best_axis_1e-16_ohm_m2": 15.3, "resistivity_times_mean_free_path_along_worst_axis_1e-16_ohm_m2": 30.0}, "ground_state": {"method": "r²SCAN", "program": "dft", "energy_above_hull_meV_per_atom": 0, "magnetic_order": "none"}, "notes_on_the_results": {"notes": ["The plasma frequency is 4.76 eV along a, 4.24 along c and 3.38 along b, with a root mean square of 4.17.", "The resistivity times λ is 15.3 × 10⁻¹⁶ Ω m² along a, 23.1 along c and 30.0 along b, with a harmonic mean of 21.1.", "The remaining notes are on the crystal's structure and ground state.", "Learned potentials relaxed some other structures of this formula and put them higher, and DFT didn't calculate them, so one may still be lower."]}, "run_times": {"this_property": ["r²SCAN single point with band energies (6 atoms, 384 k-points, bands at 120 k-points): 15 s on 4 vCPUs (Intel Xeon).", "r²SCAN single point with band energies, 4 runs (6 atoms, 384 k-points): from 6 s to 10 s (both of those: bands at 320 k-points) on 16 vCPUs (AMD EPYC), summing to 31 s.", "BoltzTraP2, band interpolation and Boltzmann transport, 3 runs (6 atoms, 4 bands): from 8 s (285 irreducible k-points) to 10 s (120 irreducible k-points) on 4 vCPUs (Intel Xeon), summing to 26 s.", "Together these used 11 vCPU-minutes."]}}